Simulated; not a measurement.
{"series": "Two layers of SnS₂, antiparallel", "what_changes": "the biaxial strain", "about": "These values are gathered from the members' own records, and the series may have further members that aren't given here. A pair of members is compared in the methods that have both. The methods disagree on it if two put it in opposite orders, each by more than any stated margin, and it's otherwise too close to tell if one is within that margin. Signs are counted likewise. A percentage is null where the mean size is within the margin. Agreement between methods doesn't show that they're right.", "quantities": [{"quantity": "the size of the change in the potential's step between the two hollow stackings, in mV", "methods_and_checks": ["Plane-wave PAW DFT in VASP, for free-standing layers with static nuclei, each in its method's own structure. Any values in HSE06 or the RPA are instead single points on the r²SCAN+rVV10 structures. Each layer's type of structure is assumed, and it may never have been made in that form. r²SCAN+rVV10's steps are 10% off measured ones in bilayers and 20% in thicker stacks, for BN and dichalcogenides. It puts MoS₂'s above those of WS₂, MoSe₂ and WSe₂, where the one study of all four puts it lowest. Barriers, binding energies and gaps weren't checked against measurements, and the one wall's width that was is 51% too large. "], "members": [{"member": "−4% strain", "r²SCAN+rVV10": 4.5, "LDA": 8.6, "HSE06-D3(BJ)": 4.9}, {"member": "−2% strain", "r²SCAN+rVV10": 4.2, "LDA": 27.5, "HSE06-D3(BJ)": 2.9}, {"member": "0% strain", "r²SCAN+rVV10": 14.4, "LDA": 52.7, "HSE06-D3(BJ)": 11.3}, {"member": "+2% strain", "r²SCAN+rVV10": 22.6, "LDA": 79.5, "HSE06-D3(BJ)": 17.6}, {"member": "+4% strain", "r²SCAN+rVV10": 34.3, "LDA": 107.7, "HSE06-D3(BJ)": 26.4}], "agreement": {"margin": 1.0, "all methods": {"on_each_member's_sign": {"agree": 5, "disagree": 0}, "on_each_pair's_order": {"agree": 9, "disagree": 1}}, "LDA against r²SCAN+rVV10": {"on_each_member's_sign": {"agree": 5, "disagree": 0}, "on_each_pair's_order": {"agree": 9, "disagree": 0, "too_close_to_tell": 1}, "mean_difference": 39.2, "mean_absolute_difference_as_percent_of_the_mean_size": 245.0, "mean_absolute_difference_in_changes_between_members_as_percent_of_their_mean_size": 219.9}, "HSE06-D3(BJ) against r²SCAN+rVV10": {"on_each_member's_sign": {"agree": 5, "disagree": 0}, "on_each_pair's_order": {"agree": 9, "disagree": 0, "too_close_to_tell": 1}, "mean_difference": -3.38, "mean_absolute_difference_as_percent_of_the_mean_size": 22.1, "mean_absolute_difference_in_changes_between_members_as_percent_of_their_mean_size": 25.9}}}, {"quantity": "the barrier to sliding out of the lower hollow, in meV per cell"}, {"quantity": "the binding energy, in meV/Å²"}, {"quantity": "the spacing in the lower hollow, in Å", "methods_and_checks": ["Plane-wave PAW DFT in VASP, for free-standing layers with static nuclei, each in its method's own structure. Any values in HSE06 or the RPA are instead single points on the r²SCAN+rVV10 structures. Each layer's type of structure is assumed, and it may never have been made in that form. r²SCAN+rVV10's steps are 10% off measured ones in bilayers and 20% in thicker stacks, for BN and dichalcogenides. It puts MoS₂'s above those of WS₂, MoSe₂ and WSe₂, where the one study of all four puts it lowest. Barriers, binding energies and gaps weren't checked against measurements, and the one wall's width that was is 51% too large. "], "members": [{"member": "−4% strain", "r²SCAN+rVV10": 3.134, "LDA": 2.875}, {"member": "−2% strain", "r²SCAN+rVV10": 3.103, "LDA": 2.832}, {"member": "0% strain", "r²SCAN+rVV10": 3.064, "LDA": 2.772}, {"member": "+2% strain", "r²SCAN+rVV10": 3.025, "LDA": 2.711}, {"member": "+4% strain", "r²SCAN+rVV10": 2.973, "LDA": 2.639}], "agreement": {"margin": 0.005, "all methods": {"on_each_member's_sign": {"agree": 5, "disagree": 0}, "on_each_pair's_order": {"agree": 10, "disagree": 0}}, "LDA against r²SCAN+rVV10": {"on_each_member's_sign": {"agree": 5, "disagree": 0}, "on_each_pair's_order": {"agree": 10, "disagree": 0}, "mean_difference": -0.294, "mean_absolute_difference_as_percent_of_the_mean_size": 9.6, "mean_absolute_difference_in_changes_between_members_as_percent_of_their_mean_size": 48.2}}}, {"quantity": "the gap in the hollow that is lower in r²SCAN+rVV10, in eV", "methods_and_checks": ["Plane-wave PAW DFT in VASP, for free-standing layers with static nuclei, each in its method's own structure. Any values in HSE06 or the RPA are instead single points on the r²SCAN+rVV10 structures. Each layer's type of structure is assumed, and it may never have been made in that form. r²SCAN+rVV10's steps are 10% off measured ones in bilayers and 20% in thicker stacks, for BN and dichalcogenides. It puts MoS₂'s above those of WS₂, MoSe₂ and WSe₂, where the one study of all four puts it lowest. Barriers, binding energies and gaps weren't checked against measurements, and the one wall's width that was is 51% too large. "], "members": [{"member": "−4% strain", "r²SCAN+rVV10": 1.686, "LDA": 1.121, "HSE06": 2.193}, {"member": "−2% strain", "r²SCAN+rVV10": 1.771, "LDA": 1.228, "HSE06": 2.278}, {"member": "0% strain", "r²SCAN+rVV10": 1.828, "LDA": 1.303, "HSE06": 2.334}, {"member": "+2% strain", "r²SCAN+rVV10": 1.774, "LDA": 1.215, "HSE06": 2.353}, {"member": "+4% strain", "r²SCAN+rVV10": 1.631, "LDA": 1.079, "HSE06": 2.219}], "agreement": {"margin": 0.02, "all methods": {"on_each_member's_sign": {"agree": 5, "disagree": 0}, "on_each_pair's_order": {"agree": 7, "disagree": 1}}, "LDA against r²SCAN+rVV10": {"on_each_member's_sign": {"agree": 5, "disagree": 0}, "on_each_pair's_order": {"agree": 9, "disagree": 0, "too_close_to_tell": 1}, "mean_difference": -0.549, "mean_absolute_difference_as_percent_of_the_mean_size": 31.6, "mean_absolute_difference_in_changes_between_members_as_percent_of_their_mean_size": 19.9}, "HSE06 against r²SCAN+rVV10": {"on_each_member's_sign": {"agree": 5, "disagree": 0}, "on_each_pair's_order": {"agree": 7, "disagree": 1}, "mean_difference": 0.537, "mean_absolute_difference_as_percent_of_the_mean_size": 30.9, "mean_absolute_difference_in_changes_between_members_as_percent_of_their_mean_size": 49.0}}}, {"quantity": "a lone shear wall's width in the continuum model, in nm", "methods_and_checks": ["Plane-wave PAW DFT in VASP, for free-standing layers with static nuclei, each in its method's own structure. Any values in HSE06 or the RPA are instead single points on the r²SCAN+rVV10 structures. Each layer's type of structure is assumed, and it may never have been made in that form. r²SCAN+rVV10's steps are 10% off measured ones in bilayers and 20% in thicker stacks, for BN and dichalcogenides. It puts MoS₂'s above those of WS₂, MoSe₂ and WSe₂, where the one study of all four puts it lowest. Barriers, binding energies and gaps weren't checked against measurements, and the one wall's width that was is 51% too large. "], "members": [{"member": "−4% strain", "r²SCAN+rVV10": 4.56, "LDA": 3.85}, {"member": "−2% strain", "r²SCAN+rVV10": 4.23, "LDA": 3.54}, {"member": "0% strain", "r²SCAN+rVV10": 3.88, "LDA": 3.21}, {"member": "+2% strain", "r²SCAN+rVV10": 3.53, "LDA": 2.86}, {"member": "+4% strain", "r²SCAN+rVV10": 3.12, "LDA": 2.52}], "agreement": {"margin": 0.05, "all methods": {"on_each_member's_sign": {"agree": 5, "disagree": 0}, "on_each_pair's_order": {"agree": 10, "disagree": 0}}, "LDA against r²SCAN+rVV10": {"on_each_member's_sign": {"agree": 5, "disagree": 0}, "on_each_pair's_order": {"agree": 10, "disagree": 0}, "mean_difference": -0.668, "mean_absolute_difference_as_percent_of_the_mean_size": 17.3, "mean_absolute_difference_in_changes_between_members_as_percent_of_their_mean_size": 6.7}}}]}